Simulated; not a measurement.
{"formula": "Sc3Ag2Ga3", "space_group": "Cmcm", "property": "Bader charges", "method": {"name": "r²SCAN, with Bader's analysis of the density", "program": "our DFT code", "known_error": "In our tests on over 100 crystals, our DFT code's and VASP's mean charges of an element differed by 0.01 e in the median, and by about 0.3 e at most, in perchlorates, where our DFT code's match a calculation with all the electrons."}, "notes": ["Sites are numbered by element in the order of the structure's list, and are given only where an element's atoms differ by 0.05 e or more.", "A Bader charge is not an oxidation state: in a salt it's usually smaller, and in an alloy it also counts how the atoms share the space.", "Our own script averages the atoms' charges, and gives any maximum of the density on a bond between two like atoms of a non-metal or metalloid to those atoms.", "Electrons between the atoms, as in an electride, count as an atom's unless the density has a maximum there."], "values": {"mean_charges_e": {"Sc": 1.53, "Ag": -1.0, "Ga": -0.87}, "charges_of_unlike_sites_e": {"Ga1": -1.34, "Ga2": -0.63}, "mean_basin_volumes_Å3": {"Sc": 12.5, "Ag": 23.6, "Ga": 22.3}}, "structure": {"cell": {"a": 4.249, "b": 10.452, "c": 13.659}, "sites": [["Sc", "4c", 0, 0.1637, 0.25], ["Sc", "8f", 0, 0.4234, 0.1115], ["Ag", "8f", 0, 0.2808, 0.595], ["Ga", "4c", 0, 0.8757, 0.25], ["Ga", "8f", 0, 0.0994, 0.0484]], "relaxed_in": "r²SCAN", "starting_structure": "a calculated one from the Alexandria database"}, "ground_state": {"method": "r²SCAN", "program": "our DFT code", "energy_above_hull_meV_per_atom": 39, "magnetic_order": "none"}, "run_times": {"this_property": ["Our DFT code, r²SCAN single point with Bader charges (16 atoms, 288 k-points): 39 s on 16 vCPUs (Intel Xeon)."]}}